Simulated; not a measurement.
{"formula": "ZnAl2O4", "space_group": "Fd-3m", "property": "the electronic and static permittivities, Born charges and optical vibrations at Γ", "method": {"name": "the dielectric response, starting from the crystal as relaxed in r²SCAN+D4", "program": "our DFT code", "run_in": "r²SCAN+D4", "as_run": ["Our DFT code calculated the response to a field by perturbation theory in r²SCAN, and the vibrations at Γ from displacements in r²SCAN+D4, for the relaxed crystal."], "by_quantity": ["birefringence: r²SCAN, of the electrons alone, at long wavelengths; in size", "electronic permittivity: r²SCAN", "refractive index: r²SCAN, of the electrons alone, at long wavelengths"], "in_general": "Perturbation theory gives the electronic permittivity and, except in most magnets, the Born charges. Where it can't take the ground state's functional, another stands in. Harmonic vibrations give the ions' part. Against measurements, r²SCAN's electronic permittivity was typically 5% off (HSE06's 2%), at worst 31% high or 66% low, and the top frequency 3%. Across 120 crystals, r²SCAN's static permittivity was typically 4% off below 20, and 21% above. Our DFT code gives the electrons' response and force constants. A repeat uses VASP. Our own scripts take slopes where runs give only forces or Berry phases, impose symmetry and sum rules, find the modes, and apply Gonze and Lee's formulas."}, "notes": ["Our DFT code calculated the response to a field by perturbation theory in r²SCAN, and the vibrations at Γ from displacements in r²SCAN+D4, for the relaxed crystal."], "values": {"electronic_permittivity": "3.22 (in r²SCAN)", "static_permittivity": 8.5, "refractive_index": "1.793 (in r²SCAN)", "birefringence": "0 (in r²SCAN)", "lowest_optical_vibration_at_Γ_in_cm⁻¹": 195, "highest_vibration_at_Γ_without_the_longitudinal_shift_in_cm⁻¹": 788, "highest_vibration_at_Γ_with_the_longitudinal_shift_in_cm⁻¹": 837}, "structure": {"origin_choice": 2, "cell": {"a": 8.058}, "sites": [["Zn", "8a", 0.125, 0.125, 0.125], ["Al", "16d", 0.5, 0.5, 0.5], ["O", "32e", 0.2641, 0.2641, 0.2641]], "relaxed_in": "r²SCAN+D4", "starting_structure": "a measured one from the Crystallography Open Database"}, "notes_on_the_results": {"notes": ["Electronic permittivity ε∞, with the ions held: 3.22. Well below the gap and above the vibrations, the mean gives a refractive index of 1.793.", "Born charges in e, as means over directions: Zn +2.08, Al +2.91, O −1.98 (principal values −2.23, −1.85 and −1.85).", "Static permittivity, with the ions free and the cell held: 8.48. Of the 5.26 that the ions add to the mean, 3.19 comes from the vibration at 489 cm⁻¹ (kinetic energy 62% Al and 35% O), 0.81 from that at 222 cm⁻¹ (56% Zn, 23% O and 22% Al) and 0.71 from that at 553 cm⁻¹ (50% O and 45% Al). The polar vibrations' mean frequency, weighted by what each adds and taken over inverse squares, is 397 cm⁻¹.", "Optical vibrations at Γ, without the longitudinal shift, in cm⁻¹: 195 (×3), 222* (×3), 258 (×3), 365 (×3), 401 (×2), 426 (×2), 477 (×3), 489* (×3), 513 (×3), 553* (×3), 609 (×2), 664* (×3), 666 (×3), 676, 777, 788. Those marked * are infrared-active. The lowest one's kinetic energy is 94% Zn, and the highest one's 100% O. With the field that a long polar wave brings, the highest frequency in any direction is 837 cm⁻¹, and that vibration's kinetic energy is 56% O and 42% Al."]}, "run_times": {"this_calculation": ["Our DFT code, r²SCAN+D4 finite-difference Γ-point phonons with their ground state (14 atoms, 4×4×4 k-mesh): 47 s on 4 vCPUs (AMD EPYC).", "Our DFT code, r²SCAN DFPT permittivity and Born charges with their ground state (14 atoms, 4×4×4 k-mesh, 4×4×4 k-mesh for the field's response in a reduced basis): 71 s on 4 vCPUs (AMD EPYC).", "Together these used 7.9 vCPU-minutes."]}}